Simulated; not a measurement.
{"formula": "VCo2Pt6", "space_group": "Fmmm", "property": "magnetic moments under pressure", "method": {"name": "r²SCAN, from cells of slightly less and more volume with the shape and atoms relaxed, at 0 K", "program": "dft", "known_error": "In our tests of r²SCAN on three strongly magnetic metals, the net moment's fall with pressure was within 12% of the measured one in two of them, but three times too small in YFe₂, and in 29 crystals whose d ln m/d ln V was 1 or more, another meta-GGA found no magnetic order in half, and typically differed by a factor of two in the rest."}, "notes": ["The values leave out spin–orbit coupling.", "The remaining notes are on the crystal's structure and ground state.", "r²SCAN can give a metal moments that are too large, or that the real one lacks, and can choose the wrong order."], "structure": {"cell": {"a": 3.848, "b": 11.467, "c": 11.554}, "sites": [["V", "4a", 0, 0, 0], ["Co", "8i", 0, 0, 0.3346], ["Pt", "8h", 0, 0.3441, 0], ["Pt", "16m", 0, 0.1565, 0.1666]], "relaxed_in": "r²SCAN", "starting_structure": "a guess, made by putting other elements into another crystal's structure, and relaxing or resizing it with learned potentials"}, "values": {"log_moment_slope_with_log_volume": 1.05, "hydrostatic_bulk_modulus_GPa": 239}, "ground_state": {"method": "r²SCAN", "program": "dft", "energy_above_hull_meV_per_atom": 0, "magnetic_order": "ferrimagnetic"}, "notes_on_the_results": {"notes": ["With 2% less and more volume (steps of 0.02 in ln V), and the shape and atoms relaxed, in the same magnetic order, the pressure changes by +5.04 and −4.53 GPa, which is a bulk modulus of 239 GPa. Each 1% of volume changes a by 0.31%, b by 0.38% and c by 0.31%.", "The integral of the spin density's size, which is 0.77 μB per atom, changes by −2.11% when squeezed and by +2.10% when stretched, so d ln m/d ln V is 1.05. The net moment changes by −0.022 and +0.013 μB per formula unit."]}, "run_times": {"this_property": ["r²SCAN relaxation in a fixed cell, 6 runs (9 atoms, 648 k-points, spin-polarised): from 16 s (2 steps) to 45 s (3 steps) on 16 vCPUs (Intel Xeon), summing to 3.0 min."]}}